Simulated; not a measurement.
{"series": "Selective deposition: Ru(acac)₂(CO)₂ [bis(acetylacetonato)dicarbonylruthenium] on each surface", "what_changes": "the surface", "about": "These values are gathered from the members' own records, and the series may have further members that aren't given here. A pair of members is compared in the methods that have both. The methods disagree on it if two put it in opposite orders, each by more than any stated margin, and it's otherwise too close to tell if one is within that margin. Signs are counted likewise. A percentage is null where the mean size is within the margin. Agreement between methods doesn't show that they're right.", "quantities": [{"quantity": "the whole molecule's adsorption energy, in eV", "methods_and_checks": ["Plane-wave PAW DFT on slabs in the DFT code. Learned potentials proposed the structures, r²SCAN+rVV10 converged them, and any other method is a single point on those. Energies have no zero-point terms. The fastest of the searched reactions is taken for each member, by transition-state theory at 250 °C and 10 Pa, so its sort can change along the series. No rate can exceed the gas's collisions with a site. A star marks what is bound to the surface, and an amorphous face is one small patch, whose sites may not be typical. A product can fall back until its by-product leaves, or until a further step uses it up, which is assumed to take a second. An H atom that splits off an arriving molecule on a metal is assumed not to return. This method's transition states missed our check against measurements: r²SCAN+rVV10 put 18 of 19, mostly of small molecules on silicon and metals, lower against the gas than experiments do, and was off by 0.38 eV on average (76% of their mean size, or 3.7 decades in a rate at 250 °C), and rev-vdW-DF2 by 0.30 eV (59%). A second check judged r²SCAN+rVV10's mean errors by pass marks that we fixed beforehand. Its measurements are mostly of small molecules, and its desorptions mostly of weakly bound ones, near 200 K. The 55 free-energy barriers to desorption from metals were 22% off, mostly too high, which passes, but is no better than guessing one value for all (rev-vdW-DF2 was 30% off, mostly too low, and misses). Without Au and Ag r²SCAN+rVV10's error is 32%, which would miss. The 31 on bare oxides and graphite were 18% off, which passes (rev-vdW-DF2 was 29% off, and misses). The 20 prefactors of desorption were 1.5 decades off, mostly too high, which only just passes, but is no better than guessing one value for all. The 16 free-energy barriers to a first reaction on metals were 26% off, mostly too low, which misses (rev-vdW-DF2 was 26% off, mostly too low, and misses). The 14 free-energy barriers to a layer's decomposition on metals were 51% off, mostly too high, which misses, and is no better than guessing one value for all (rev-vdW-DF2 was 50% off, and misses). The worst was four times too high, in a perfect layer that left its fragments no free site, and 3 more layers gave no value. The 10 chances that a precursor reacts at a collision were 4.2 decades off, too high in 8, which misses, and is no better than guessing one value for all (rev-vdW-DF2 was 4.0 decades off, too high in 8, and misses). About half of those references are our estimates from the dose that saturates a face, whereas the calculation is for its best site. The 12 chances that H₂ or CH₄ reacts at a collision with a metal were 1.6 decades off, too high in 12, which passes (rev-vdW-DF2 was 1.0 decades off, too high in 10, and passes). The 43 full layers' densities were 27% off, which misses. On metals the outcome was right for 42 of 43 molecules that react on heating, and 18 of 27 that leave whole, which misses. Another 5 of its slowest cases hadn't ended. No rate was checked for a precursor of Mo, Ru or Hf, on a native oxide, or for any precursor on a layer. These are calculated steps on ideal slabs, and no forecast of whether or where a film grows, even where the methods agree. A rule that we built on such steps called 22 of 50 published cases of selective deposition rightly (44%), where always saying “no selectivity” gets 25."], "members": [{"member": "AlN(0001), with NH₂ on three in four of the top Al atoms and NH₃ on the rest", "note": "The bound molecule comes within 2.8 Å of its periodic image, so its energy includes that contact. D3's coefficients for Ru switch near these structures, by a step of about 0.10 eV for each such atom, so HSE06-D3(BJ)'s values are less sure.", "r²SCAN+rVV10": -0.75, "rev-vdW-DF2": -0.64, "optB88-vdW": -0.95, "ωB97M-V": -0.82}, {"member": "Cu₂O(100) with 5.6 bridging OH per nm² (a model of copper's native oxide)", "note": "D3's coefficients for Ru switch near these structures, by a step of about 0.13 eV for each such atom, so HSE06-D3(BJ)'s values are less sure.", "r²SCAN+rVV10": -1.13, "rev-vdW-DF2": -0.86, "optB88-vdW": -1.15, "HSE06-D3(BJ)": -1.2}, {"member": "Si(100)-(2×1), with one H on each dimer atom", "note": "Its cell is the wider one. D3's coefficients for Ru switch near these structures, by a step of about 0.11 eV for each such atom, so HSE06-D3(BJ)'s values are less sure. Our H-terminated Si(100) is taken to keep all its H, but a dimer's loss of H₂ costs only 2.2 eV on average in r²SCAN+rVV10. So a hot face has some bare dimers, whose reactions are left out, and can outweigh those that are given.", "r²SCAN+rVV10": -0.58, "rev-vdW-DF2": -0.54, "optB88-vdW": -0.78, "HSE06-D3(BJ)": -0.7, "ωB97M-V": -0.69}, {"member": "a disordered RuO₂ layer on Ru(0001), with 3.8 OH per nm² (a model of ruthenium's native oxide)", "note": "The lowest pose, at -1.78 eV in r²SCAN+rVV10, has one of the molecule's own bonds open. It isn't taken as the bound molecule, as a reaction's path opens such a bond on its way. That can be easy, and a molecule that settles in that pose is held more firmly, and may face higher barriers, than is given.", "r²SCAN+rVV10": -1.51, "rev-vdW-DF2": -1.16, "optB88-vdW": -1.54}, {"member": "amorphous Al₂O₃ with 7.2 OH per nm²", "note": "Its cell is the wider one. D3's coefficients for Ru switch near these structures, by a step of about 0.11 eV for each such atom, so HSE06-D3(BJ)'s values are less sure.", "r²SCAN+rVV10": -1.48, "rev-vdW-DF2": -1.31, "optB88-vdW": -1.66, "HSE06-D3(BJ)": -1.58}, {"member": "amorphous HfO₂ with 6.7 OH per nm²", "note": "Its cell is the wider one. D3's coefficients for Ru switch near these structures, by a step of about 0.14 eV for each such atom, so HSE06-D3(BJ)'s values are less sure.", "r²SCAN+rVV10": -1.41, "rev-vdW-DF2": -1.11, "optB88-vdW": -1.51, "HSE06-D3(BJ)": -1.63, "ωB97M-V": -1.54}, {"member": "amorphous SiO₂ with 4.1 OH per nm²", "note": "D3's coefficients for Ru switch near these structures, by a step of about 0.09 eV for each such atom, so HSE06-D3(BJ)'s values are less sure.", "r²SCAN+rVV10": -1.33, "rev-vdW-DF2": -1.21, "HSE06-D3(BJ)": -1.38, "ωB97M-V": -1.39}, {"member": "amorphous Si₃N₄ with 4.3 NH₂ and 4.3 NH per nm²", "note": "Its cell is the wider one. D3's coefficients for Ru switch near these structures, by a step of about 0.10 eV for each such atom, so HSE06-D3(BJ)'s values are less sure.", "r²SCAN+rVV10": -1.04, "rev-vdW-DF2": -0.86, "optB88-vdW": -1.21, "HSE06-D3(BJ)": -1.15, "ωB97M-V": -1.18}, {"member": "amorphous Ta₂O₅ with 4.7 OH per nm²", "note": "The bound molecule comes within 3.0 Å of its periodic image, so its energy includes that contact. D3's coefficients for Ru switch near these structures, by a step of about 0.08 eV for each such atom, so HSE06-D3(BJ)'s values are less sure.", "r²SCAN+rVV10": -1.73, "rev-vdW-DF2": -1.48, "optB88-vdW": -1.91, "HSE06-D3(BJ)": -1.9, "ωB97M-V": -1.8}, {"member": "amorphous WO₃ with 4.1 OH per nm² (a model of tungsten's native oxide)", "note": "D3's coefficients for W switch near these structures, by a step of about 0.13 eV for each such atom, so HSE06-D3(BJ)'s values are less sure.", "r²SCAN+rVV10": -1.26, "rev-vdW-DF2": -1.05, "optB88-vdW": -1.5, "HSE06-D3(BJ)": -1.25}, {"member": "bare Co(0001)", "note": "Its cell is the wider one. The bound molecule comes within 2.4 Å of its periodic image, so its energy includes that contact. The bound molecule has a bond far longer than in the gas (Ru–O, by 110%), so it's only loosely called whole. Its binding, and the barriers that count from it, are those of a molecule that has already opened or partly come apart.", "r²SCAN+rVV10": -2.32, "rev-vdW-DF2": -1.78, "optB88-vdW": -1.7}, {"member": "bare Mo(110)", "note": "Its cell is the wider one. The bound molecule has a bond far longer than in the gas (Ru–O, by 51%), so it's only loosely called whole. Its binding, and the barriers that count from it, are those of a molecule that has already opened or partly come apart.", "r²SCAN+rVV10": -5.57, "rev-vdW-DF2": -4.89, "optB88-vdW": -4.71}, {"member": "bare Pt(111)", "note": "Its cell is the wider one. The bound molecule has a bond far longer than in the gas (Ru–O, by 115%), so it's only loosely called whole. Its binding, and the barriers that count from it, are those of a molecule that has already opened or partly come apart.", "r²SCAN+rVV10": -3.09, "rev-vdW-DF2": -2.31, "optB88-vdW": -2.33}, {"member": "bare cubic TaN(100), distorted", "note": "The bound molecule has a bond far longer than in the gas (Ru–O, by 82%), so it's only loosely called whole. Its binding, and the barriers that count from it, are those of a molecule that has already opened or partly come apart. Our TaN(100) has only three planes, which may be too few. ", "rev-vdW-DF2": -4.0, "optB88-vdW": -4.36}, {"member": "hydroxylated monoclinic ZrO₂(-111), with 4.5 bridging OH per nm²", "note": "The bound molecule comes within 2.4 Å of its periodic image, so its energy includes that contact. The face has rearranged under the bound molecule, in that 1 of its Zr–O bonds parted. The binding includes that, and no barrier to it was searched for. The bound molecule has a bond far longer than in the gas (Ru–O, by 90%), so it's only loosely called whole. Its binding, and the barriers that count from it, are those of a molecule that has already opened or partly come apart. D3's coefficients for Ru switch near these structures, by a step of about 0.12 eV for each such atom, so HSE06-D3(BJ)'s values are less sure.", "r²SCAN+rVV10": -2.11, "rev-vdW-DF2": -1.64, "optB88-vdW": -2.1, "HSE06-D3(BJ)": -2.32, "ωB97M-V": -2.26}, {"member": "methylated amorphous SiO₂ (a model of SiOCH), with 2.8 Si–CH₃ and 1.4 OH per nm²", "note": "D3's coefficients for Ru switch near these structures, by a step of about 0.10 eV for each such atom, so HSE06-D3(BJ)'s values are less sure.", "r²SCAN+rVV10": -1.08, "rev-vdW-DF2": -0.96, "optB88-vdW": -1.36, "HSE06-D3(BJ)": -1.18, "ωB97M-V": -1.18}, {"member": "wurtzite CoO(0001) with 5.7 bridging OH per nm² (a model of cobalt's native oxide)", "note": "The lowest pose, at -1.67 eV in r²SCAN+rVV10, has one of the molecule's own bonds open. It isn't taken as the bound molecule, as a reaction's path opens such a bond on its way. That can be easy, and a molecule that settles in that pose is held more firmly, and may face higher barriers, than is given. D3's coefficients for Ru switch near these structures, by a step of about 0.12 eV for each such atom, so HSE06-D3(BJ)'s values are less sure. On the cobalt oxide, rev-vdW-DF2 and optB88-vdW nearly close the slab's gap (to 0.1 and 0.2 eV, against 0.9 in r²SCAN+rVV10 and 2.6 in HSE06-D3(BJ)), so their values there deserve less trust. For two layers' loss by heat they put the products 0.4 to 1.1 eV (18 to 36%) below r²SCAN+rVV10's, where HSE06-D3(BJ) put them 0.3 eV above.", "r²SCAN+rVV10": -1.16, "rev-vdW-DF2": -0.82, "optB88-vdW": -1.18, "HSE06-D3(BJ)": -1.13}, {"member": "β-Si₃N₄(0001) with 6.0 OH and 6.0 NH per nm²", "note": "D3's coefficients for Ru switch near these structures, by a step of about 0.12 eV for each such atom, so HSE06-D3(BJ)'s values are less sure.", "r²SCAN+rVV10": -0.91, "rev-vdW-DF2": -0.74, "optB88-vdW": -1.08, "HSE06-D3(BJ)": -0.94, "ωB97M-V": -0.97}]}, {"quantity": "the energy of the fastest reaction's top, from the reactants, in eV"}, {"quantity": "the fastest reaction's effective free-energy barrier G at 250 °C and 10 Pa, in eV, such that its rate for a site is (kT/h) exp(−G/kT)"}, {"quantity": "the fastest reaction's barrier from the bound molecule, in eV"}]}